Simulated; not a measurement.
{"material": "Pt₃Sn on AlGaN₂(000-1)", "family": "contacts to nitride semiconductors", "design": {"semiconductor": "AlGaN2", "face": "(000-1)", "contact": "Pt3Sn"}, "name": "Pt₃Sn on AlGaN₂(000-1)", "semiconductor": "AlGaN2", "semiconductor_face": "(000-1)", "contact": "Pt3Sn", "contact_structure": "relaxed from COD 1523555", "contact_space_group": "Pm-3m", "spin": "none, so any magnetic order is left out", "terminating_element": null, "segregated_element": null, "method": "Periodic cells of alternating semiconductor and contact, each with two interfaces and its own orientation of the contact, which takes the strain. The learned potential PET-MAD chose each cell's endings and arrangement. Our DFT code then relaxed all but the semiconductor's middle in r²SCAN (PAW, 480 eV). A barrier joins r²SCAN's Fermi level to the bulk's HSE06 band edges through the electrostatic potential in that middle, with spin–orbit coupling in the valence edge. It is the named face's, and the interface energy is the mean of that face's and the opposite one's. The interface energy is against the bulk semiconductor and the strained contact, whose strain energy is the learned potential's, at the chemical potentials given, which are in the middle of any range that is left free, and against the pure element for any added atoms. That with no reservoir has each cell at the potentials that favour it least, of those that the two crystals allow with the difference between the two mixed elements held as given. A relaxation has settled once its forces are under 0.12 eV/Å and the next step promises under 0.03 eV, or once they are under 0.35 eV/Å and two steps have gained under 0.03 eV.", "check_against_measurements": {"summary": "This method failed its comparison with measurements on such contacts. Against published electron barriers of 13 contacts on GaN and AlN, it was 1.16 eV off (root mean square), though studies of n-type and p-type layers differ by more than that among themselves. Within one study, the difference between two contacts was 1.00 eV off, which is worse than the 0.42 eV of predicting none. AlGaN₂, BN, most compounds and interface energies are unchecked. That comparison came before the search was made to favour stoichiometric faces, and a rerun of most of its cases was still worse than predicting none. The calculated gaps of GaN and AlN are 3.15 and 5.61 eV, against a measured 3.43 (Liu et al., MRS Proceedings) and 6.02 (Physical Review B 82, 075208, 2010). So these values are this method's, and aren't known to be a real contact's.", "properties": {}}, "notes": ["with one cell, the barrier is that of the arrangement found, and another search could give a different one", "across this face the ordered alloy is a stack of pure planes, and each face is tried with only three of its four endings, so which parent compound's layer the contact meets, and a surplus of up to a plane, needn't be a preference", "on this polar face the barrier is rough, as the potential's slope in the semiconductor's middle is followed in a straight line to the face", "every interface is clean and at 0 K; the search lets the outer 3 to 4 Å of each crystal mix, which for a reactive metal can take up most or all of the contact, as that may be only 11 Å thick", "the search is short and can miss the lowest arrangement, and the barriers have no image lowering or band bending", "the k-mesh is shifted to leave out the zone's centre, so states at a band's very edge aren't sampled; a negative barrier means that the Fermi level lies in the band, and its size is rough", "VASP supplied the band edges' small steps from the k-mesh to the true extrema, and the spin–orbit shift", "the two mixed elements' chemical potentials differ as the energies of formation of AlN and GaN do, or as nearly as the contact allows", "in choosing the cells, any more or less N than a stoichiometric face has was priced at whichever end of the semiconductor's range of chemical potentials favours it least", "AlGaN₂ is an ordered crystal, which stands for the alloy with equal parts", "the search could add or remove outer atoms, so the element that meets the contact needn't be the one that usually ends this face"], "electron_barrier_eV": 2.61, "hole_barrier_eV": 1.58, "hse06_band_gap_eV": 4.18, "interface_energy_J_per_m2": 1.31, "interface_energy_with_no_reservoir_J_per_m2": 1.4, "values_are": "means over the cells", "cells_without_a_result": 0, "barrier_standard_error_eV": 0.27, "barrier_standard_error_is": "from the 0.27 eV by which such a contact's cells usually scatter", "chemical_potentials_against_the_elements_eV": {"Al": -2.6, "Ga": -0.65, "N": -0.65, "Pt": -0.28, "Sn": -0.85}, "cells": [{"contact_face": "(111)", "contact_strains_percent": [-4.3, -4.3], "area_angstrom2": 25.7, "formula": "Al15Ga12N27Pt17Sn6", "electron_barrier_eV": 2.61, "hole_barrier_eV": 1.58, "interface_energy_J_per_m2": 1.31, "rough_electron_barrier_at_the_opposite_face_eV": 2.37, "k_mesh": [6, 6, 1], "largest_force_eV_per_angstrom": 0.097, "relaxation_settled": true, "thickest_mixed_layer_angstrom": 0.0, "contact_atoms": 23, "contact_atoms_over_3.6_angstrom_from_the_semiconductors": 16, "structure_from_the_learned_potential": {"lattice_angstrom": [[4.718, 2.724, 0.0], [-4.718, 2.724, 0.0], [3.828, 0.22, 37.764]], "species": ["Sn", "Pt", "Pt", "Pt", "Sn", "Pt", "Pt", "Pt", "Al", "Al", "Al", "N", "N", "N", "Ga", "Ga", "Ga", "N", "N", "N", "Al", "Al", "Al", "N", "N", "N", "Ga", "Ga", "Ga", "N", "N", "N", "Al", "Al", "Al", "N", "N", "N", "Ga", "Ga", "Ga", "N", "N", "N", "Al", "Al", "Al", "N", "N", "N", "Ga", "Ga", "Ga", "N", "N", "N", "Al", "Al", "Al", "N", "N", "N", "Pt", "Pt", "Sn", "Pt", "Pt", "Pt", "Sn", "Pt", "Pt", "Sn", "Pt", "Pt", "Pt", "Sn", "Pt"], "cartesian_positions_angstrom": [[-3.142, 3.635, -15.383], [-0.824, 4.963, -15.616], [-0.734, 2.253, -15.622], [1.571, 3.688, -15.632], [-1.576, 0.91, -13.338], [-1.555, 3.514, -12.892], [0.877, 2.348, -12.892], [0.672, 5.038, -12.894], [1.535, 2.689, -10.496], [-1.58, 2.771, -10.497], [-4.668, 2.705, -10.495], [-1.572, 0.904, -10.011], [0.0, 3.63, -9.868], [-3.143, 3.63, -9.849], [-1.573, 0.907, -7.974], [0.0, 3.63, -7.911], [1.573, 0.906, -7.903], [-1.571, 2.709, -7.28], [4.704, 2.728, -7.28], [1.585, 2.731, -7.28], [-1.571, 2.718, -5.378], [-0.005, 0.002, -5.378], [1.579, 2.727, -5.378], [-3.145, 3.63, -4.817], [-1.572, 0.907, -4.805], [0.001, 3.631, -4.816], [-3.145, 3.632, -2.846], [-1.573, 0.908, -2.846], [0.0, 3.632, -2.846], [-1.573, 2.724, -2.178], [0.0, 0.0, -2.178], [1.573, 2.724, -2.178], [-1.573, 2.724, -0.286], [0.0, 0.0, -0.286], [1.573, 2.724, -0.286], [-3.145, 3.632, 0.286], [-1.573, 0.908, 0.286], [0.0, 3.632, 0.286], [-3.145, 3.632, 2.252], [-1.573, 0.908, 2.252], [0.0, 3.632, 2.252], [-1.573, 2.724, 2.919], [0.0, 0.0, 2.919], [1.573, 2.724, 2.919], [-1.571, 2.724, 4.817], [0.001, 0.0, 4.816], [1.575, 2.724, 4.81], [-3.145, 3.635, 5.386], [-1.575, 0.906, 5.387], [0.004, 3.63, 5.387], [3.138, 3.627, 7.351], [0.01, 3.627, 7.351], [1.574, 0.919, 7.35], [-1.573, 2.724, 7.993], [4.718, 2.724, 7.994], [1.575, 2.726, 8.056], [-1.582, 2.738, 9.878], [0.015, 5.432, 9.881], [1.578, 2.72, 9.982], [-3.151, 3.609, 10.436], [-0.012, 3.63, 10.434], [-1.546, 0.924, 10.455], [-0.431, 3.949, 12.49], [-3.099, 3.264, 12.536], [-0.983, 1.246, 12.504], [3.141, 2.57, 14.718], [-1.572, 2.589, 14.843], [0.79, 1.204, 15.051], [0.821, 3.93, 14.83], [2.217, 3.824, 17.205], [-0.162, 2.5, 17.331], [-2.49, 3.845, 17.415], [-0.132, 5.202, 17.315], [-0.859, 3.843, 19.776], [-3.231, 2.472, 19.747], [-0.872, 1.122, 19.673], [1.491, 2.494, 19.739]]}, "structure_relaxed_in_r2scan": {"lattice_angstrom": [[4.718, 2.724, 0.0], [-4.718, 2.724, 0.0], [3.799, 0.229, 37.922]], "species": ["Sn", "Pt", "Pt", "Pt", "Sn", "Pt", "Pt", "Pt", "Al", "Al", "Al", "N", "N", "N", "Ga", "Ga", "Ga", "N", "N", "N", "Al", "Al", "Al", "N", "N", "N", "Ga", "Ga", "Ga", "N", "N", "N", "Al", "Al", "Al", "N", "N", "N", "Ga", "Ga", "Ga", "N", "N", "N", "Al", "Al", "Al", "N", "N", "N", "Ga", "Ga", "Ga", "N", "N", "N", "Al", "Al", "Al", "N", "N", "N", "Pt", "Pt", "Sn", "Pt", "Pt", "Pt", "Sn", "Pt", "Pt", "Sn", "Pt", "Pt", "Pt", "Sn", "Pt"], "cartesian_positions_angstrom": [[-3.144, 3.643, -15.281], [-0.844, 4.958, -15.723], [-0.715, 2.25, -15.724], [1.579, 3.721, -15.775], [-1.581, 0.914, -13.369], [-1.548, 3.49, -12.882], [0.893, 2.378, -12.888], [0.637, 5.046, -12.892], [1.526, 2.688, -10.494], [-1.577, 2.777, -10.488], [-4.667, 2.697, -10.494], [-1.573, 0.906, -10.008], [0.0, 3.63, -9.842], [-3.146, 3.629, -9.839], [-1.573, 0.906, -7.982], [0.0, 3.63, -7.905], [1.572, 0.906, -7.904], [-1.573, 2.706, -7.269], [4.703, 2.731, -7.269], [1.588, 2.731, -7.269], [-1.573, 2.716, -5.377], [-0.007, 0.003, -5.377], [1.579, 2.727, -5.377], [-3.146, 3.631, -4.809], [-1.573, 0.907, -4.796], [0.0, 3.631, -4.809], [-3.145, 3.632, -2.846], [-1.573, 0.908, -2.846], [0.0, 3.632, -2.846], [-1.573, 2.724, -2.178], [0.0, 0.0, -2.178], [1.573, 2.724, -2.178], [-1.573, 2.724, -0.286], [0.0, 0.0, -0.286], [1.573, 2.724, -0.286], [-3.145, 3.632, 0.286], [-1.573, 0.908, 0.286], [0.0, 3.632, 0.286], [-3.145, 3.632, 2.252], [-1.573, 0.908, 2.252], [0.0, 3.632, 2.252], [-1.573, 2.724, 2.919], [0.0, 0.0, 2.919], [1.573, 2.724, 2.919], [-1.575, 2.724, 4.815], [-0.002, -0.0, 4.815], [1.572, 2.724, 4.807], [-3.148, 3.636, 5.382], [-1.579, 0.906, 5.382], [0.002, 3.629, 5.381], [3.132, 3.626, 7.345], [0.005, 3.626, 7.342], [1.567, 0.919, 7.344], [-1.577, 2.724, 7.978], [4.713, 2.722, 7.98], [1.567, 2.725, 8.042], [-1.591, 2.741, 9.86], [0.009, 5.434, 9.865], [1.565, 2.721, 9.969], [-3.159, 3.608, 10.42], [-0.025, 3.637, 10.435], [-1.554, 0.927, 10.433], [-0.486, 3.952, 12.489], [-3.124, 3.243, 12.536], [-1.012, 1.238, 12.49], [3.183, 2.551, 14.772], [-1.585, 2.548, 14.843], [0.795, 1.202, 15.041], [0.819, 3.895, 14.82], [2.225, 3.834, 17.215], [-0.148, 2.509, 17.366], [-2.464, 3.857, 17.392], [-0.121, 5.222, 17.376], [-0.813, 3.843, 19.831], [-3.196, 2.496, 19.741], [-0.84, 1.134, 19.777], [1.546, 2.514, 19.736]]}}], "notes_on_the_results": {"notes": ["the search could add or remove atoms at the chemical potentials given, as if from a reservoir, and the interface energy includes what that gained; had the two crystals been their only source, with pure elements left over or the alloy's proportions shifted, the same cells would give 1.40 J/m², or less if those elements reacted in turn"]}, "run_times": ["structure search with the learned potential PET-MAD, 2 runs (77 to 194 atoms): 451 to 685 s each on 16 vCPUs (Intel Xeon).", "r²SCAN relaxation in our DFT code (77 atoms): 120 s on 16 vCPUs (Intel Xeon).", "r²SCAN single point in our DFT code (77 atoms): 407 s on 16 vCPUs (Intel Xeon)."]}